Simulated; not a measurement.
{"formula": "Pb2ZrTiO6", "space_group": "R3m", "property": "point defect", "of": {"defect": "Cu on Ti's site"}, "method": {"name": "HSE06 supercell at one k-point, with the atoms relaxed from where r²SCAN left them after a search in PBEsol, and corrected for its size, with r²SCAN's changes of energy in a larger supercell of 130 atoms", "program": "VASP 6.6.1, with our DFT code for the band gap and the permittivities, and pydefect 0.10.1 for the correction", "known_error": "Twelve levels of V to Ni in five semiconductors, none an oxide or halide, lay 0.2 eV too near the valence band on average and up to 0.75; those tests had no larger supercell and no relaxation in the hybrid. This method failed a later check on 3d metals on a host atom's site, though it would have passed without the cases in Ge. It missed 10 of 29 measured levels, and we allowed at most a fifth. With each missed one put at a band edge, it was off by 22% of the gap on average, and a guess of mid-gap by 22%. That leaves out 16 more, which it hadn't settled or hadn't been run for. Of the 14 in hosts other than Ge it missed 1, and was off by 9%, against that guess's 22%."}, "notes": ["Charges from +1 to −3 were calculated, in a supercell of 60 atoms whose images lie 10.0 Å apart. There, at one mean-value k-point, away from Γ, VASP relaxed 30 defect structures with PBEsol, and then, with r²SCAN, the best at each charge that the defect held. A relaxation stops, often at its first step in the second functional, once it is predicted to gain under 4 meV more in the first or 8 meV in the second, and that gain is counted. One that runs out of steps may have up to 50 meV left. The size correction (after Kumagai and Oba) uses a static permittivity of 30 to 171 by axis.", "Where Cu has a partly filled d or f shell, its levels are less sure, since its starting structures and spins come from semilocal functionals, and a hybrid too can misplace such a shell.", "Each charge's spin was chosen at a k-point that splits degenerate levels, and in PBEsol unless another came close there, so a higher one may be the true one. Only the nearest neighbours are listed, so longer bonds may be left out.", "In such a compound of Pb and Ti, HSE06's gap may be too wide as well as too narrow, and the levels' depths err with it.", "The remaining notes are on the crystal's structure and ground state.", "In a wide-gap oxide of Ti, V, Nb, Ta, Mo or W, the gap in r²SCAN is typically 0 to 15% below the measured edge of absorption, by our tests."], "caution": "Some of these results are doubtful; see the notes after them.", "structure": {"cell": {"a": 5.735, "c": 14.245}, "sites": [["Pb", "3a", 0, 0, 0], ["Pb", "3a", 0, 0, 0.4975], ["Zr", "3a", 0, 0, 0.7296], ["Ti", "3a", 0, 0, 0.2297], ["O", "9b", 0.1667, 0.8333, 0.2936], ["O", "9b", 0.1768, 0.8232, 0.7987]], "relaxed_in": "r²SCAN", "starting_structure": "a calculated one from the Materials Project"}, "values": {"host_band_gap_eV": 3.9, "stable_charges": [1, -1, -2, -3], "transition_levels": [{"charges": "+1/-1", "above_valence_band_eV": 0.29, "below_conduction_band_eV": 3.61}, {"charges": "-1/-2", "above_valence_band_eV": 0.82, "below_conduction_band_eV": 3.08}, {"charges": "-2/-3", "above_valence_band_eV": 2.59, "below_conduction_band_eV": 1.31}], "capture_of_a_carrier": {"charge_before": -3, "captures": "hole", "zero_phonon_line_eV": 2.59, "relaxation_energy_eV": 1.54, "mean_phonon_energy_meV": 34, "huang_rhys_factor": null, "classical_barrier_to_nonradiative_capture_eV": 0.18, "emission_peak_if_radiative_eV": 1.05, "emission_width_at_300_K_eV": 0.71}}, "ground_state": {"method": "r²SCAN", "program": "our DFT code", "energy_above_hull_meV_per_atom": 31, "magnetic_order": "none"}, "notes_on_the_results": {"notes": ["VASP then relaxed the perfect cell and five of the defect's structures in HSE06, on the same lattice. The perfect cell's atoms moved by up to 0.03 Å, which gained 0.04 eV, and the defect's structures were given the same moves beforehand. The valence-band top is the perfect cell's highest level, moved by r²SCAN's step from its k-point to the true top. The gap of 3.90 eV is HSE06's by our DFT code on r²SCAN's structure, plus the 0.02 eV by which relaxing widened it at the cell's k-point. These values leave out spin–orbit coupling, which narrows the ground state's gap by 0.04 eV.", "With r²SCAN, VASP also relaxed the states that are stable or nearly so in a larger supercell, of 130 atoms whose images lie 12.8 Å apart, and corrected them likewise. That changed their energies by +0.03 eV at +1, −0.07 eV at 0, −0.01 eV at −1, +0.02 eV at −2 and −0.02 eV at −3. HSE06 wasn't run in that cell, and its energies at those charges are given the same changes.", "As the Fermi level rises through the gap, the defect's charge goes from +1 to −1, then −2, then −3. (+1/−1) lies 0.29 eV above the valence-band top and 3.61 eV below the conduction-band bottom. It takes more than one electron at once (negative U), and there the charge 0 lies 0.26 eV higher. (−1/−2) lies 0.82 eV above the valence-band top and 3.08 eV below the conduction-band bottom. (−2/−3) lies 2.59 eV above the valence-band top and 1.31 eV below the conduction-band bottom.", "Counting from the valence-band top, the study from r²SCAN's energies, in HSE06's gap of 3.88 eV on r²SCAN's structure, has (+1/−1) unsettled at 0.16 eV; (−1/−2) at 1.48 eV; (−2/−3) at 2.55 eV. Not all of that study's levels are settled.", "At a charge of −3, it has 2 O at 1.85 Å, where Ti had 6 O at 1.88 to 2.10 Å (of which 4 O are now 2.34 to 3.04 Å away), and lies 0.9 Å off the site. At a charge of −2, with one unpaired electron and 77% of the atoms' spin on one Cu, it has 6 O at 1.99 to 2.24 Å, where Ti had 6 O at 1.88 to 2.10 Å. At a charge of −1, with two unpaired electrons and 52% of the atoms' spin on one Cu, it has 6 O at 1.99 to 2.05 Å, where Ti had 6 O at 1.88 to 2.10 Å. At a charge of +1, with two unpaired electrons and 50% of the atoms' spin on one Cu, it has 6 O at 1.93 to 2.00 Å, where Ti had 6 O at 1.88 to 2.10 Å, and lies 0.3 Å off the site, and one O atom has moved 1.3 Å off its site, and two O have formed a bond of 1.43 Å.", "The defect's own relaxation in HSE06 gained 0.06 eV at +1, 0.02 eV at 0, 0.02 eV at −1, 0.05 eV at −2 and 0.06 eV at −3.", "At a charge of −3 the defect can capture a hole from the valence-band top, which frees 2.59 eV. The atoms then move, by 12.0 amu^½ Å in mass-weighted distance, and give 1.54 eV to phonons, so the emission peaks at 1.05 eV. Of that relaxation, 0.33 eV is the correction for the cell's size, mostly for the ions' polarisation beyond it. The motion and its forces are only those within the cell. By the forces that set off that motion, the phonons' mean energy is 34 meV, and so the Huang–Rhys factor is 45. That makes the band 0.54 eV wide at half its height in the cold, and 0.71 eV at 300 K. The two states' parabolas cross 0.18 eV up, which is the classical barrier to capture without light. Any error in HSE06's gap passes into these energies. Stiff modes rule the phonons' mean energy, and far softer ones the atoms' motion, so that Huang–Rhys factor can't be trusted. This isn't the light of a transition within Cu's own d or f shells, which wasn't calculated. In our one test, HSE06 put the emission of C in GaN 0.6 eV too low.", "The functionals HSE06 and DD-RSH-CAM agree that this defect can turn positive (a donor level) or negative (an acceptor level), but not on its charges: in HSE06 it is stable at a charge of +1, −1, −2 and −3; in DD-RSH-CAM at +1, −2 and −3. A level counts here however deep it is, and needn't dope the crystal. The defect has no settled list of charges in r²SCAN. Of the levels that can be compared, (−2/−3) differs most: r²SCAN, HSE06 and DD-RSH-CAM put it 66%, 66% and 90% of the way up their gaps, and differ by 24% of the gap. Levels that aren't settled in r²SCAN are left out of this comparison, and the functionals may differ more on those. These results aren't independent: each hybrid starts from r²SCAN's structures and spins and tries no other charge, and r²SCAN takes HSE06's band edges.", "The remaining notes are on the crystal's structure and ground state.", "Another structure of this formula, one from the Materials Project in space group P4mm, lies 10 meV per atom below the crystal."]}, "run_times": {"this_property": ["Our DFT code, r²SCAN single point (10 atoms, 4×4×4 k-mesh): 6 s on 4 vCPUs (AMD EPYC).", "Our DFT code, HSE06 single point with band energies (10 atoms, 50 k-points, bands at 3 k-points): 34 s on 16 vCPUs (AMD EPYC).", "Our DFT code, r²SCAN single point with band energies (10 atoms, 5×5×5 k-mesh, bands at 4 k-points): 7 s on 4 vCPUs (AMD EPYC).", "Our DFT code, r²SCAN DFPT Γ-point phonons, permittivity and Born charges with their ground state (10 atoms, 4×4×4 k-mesh, further k-points of its own for the field's response): 17 s on 16 vCPUs (AMD EPYC).", "Our DFT code, r²SCAN DFPT Γ-point phonons with their ground state (10 atoms, 320 k-points): 36 s on 16 vCPUs (AMD EPYC).", "pydefect, finite-size charge corrections, 42 runs: 1 to 5 s each on 4 vCPUs (AMD EPYC), summing to 1.7 min.", "Its runs, timed or not, include those on the perfect crystal, and the semilocal search for the defect's structures."]}}